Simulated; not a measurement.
{"formula": "C45H27EuO6", "space_group": "P1", "property": "surface energy and work function", "of": {"face": "(0 0 1)", "terminations": ["H (out of HC), with half a plane of H at 0.19 Å, C (out of HC) at 0.97 Å, C at 1.07 Å, H at 1.55 Å and H at 2.04 Å beneath it as cut", "H, with H at 0.39 Å, H (out of HC) at 0.80 Å, C at 0.93 Å, C at 1.15 Å, half a plane of H at 1.53 Å, C (out of HC) at 1.74 Å and C at 1.93 Å beneath it as cut"]}, "method": {"name": "r²SCAN+rVV10 on a slab", "program": "dft", "known_error": "In our r²SCAN tests on four faces of Fe and Ni, work functions were 0.25 to 1.0 eV too low, and Fe's mean surface energy matched measurement; other magnets' are untested."}, "notes": ["The slab was started in the crystal's magnetic order, and no other was tried at the face.", "Its f electrons can settle in other orbitals than the crystal's, which isn't checked directly. In our tests that moved a metal's surface energy by about 0.1 J/m², and made an oxide's far too high.", "The surface stress is rough: in our test on one face of a metal, it went from 0.8 to 1.9 N/m with the mesh and the thickness.", "Layers, chains or molecules can stay where the learned potential left them, with forces under the limit, so the outer atoms' moves are unsure.", "The moments are sizes, for each element's outermost atoms, however deep those lie. Each is within a sphere whose radius is about 0.4 of its atom's shortest bond, so a change in that bond at the face changes the value by that alone.", "The cut isn't flat, but goes round some atoms.", "The cut breaks no bond between nearest neighbours.", "The slab's two sides differ, so its energy and stress are their means, and any pair of numbers is in the order of the terminations.", "The slab is bare and stoichiometric. A learned potential (PET-OMat) chose its cut and starting positions, from which r²SCAN+rVV10 relaxed it, with its middle held. A reconstruction may have been missed, and no other thickness was tried.", "The remaining notes are on the crystal's structure and ground state.", "r²SCAN can make the volume of a compound of divalent Eu 5% too small. It also binds trivalent Eu too weakly, by about 0.6 eV for each Eu atom beyond its usual error, in our test against measurement."], "caution": "The crystal's structure or ground state is in some doubt; see the notes after the results.", "values": {"mean_surface_energy_J_per_m2": 0.082, "work_function_eV": [4.22, 4.28], "mean_tensile_surface_stress_averaged_over_directions_N_per_m": 0.0, "outer_atoms_move_out_from_slab_middle_A": [{"H": 0.01}, {"H": 0.04}], "moment_within_spheres_of_topmost_atoms_μB": [{"Eu": 6.19}, {"Eu": 6.19}], "their_moment_within_spheres_in_the_crystal_μB": [{"Eu": 6.18}, {"Eu": 6.18}]}, "structure": {"cell": {"a": 3.755, "b": 15.515, "c": 15.959, "alpha": 118.33, "beta": 94.35, "gamma": 94.98}, "sites": [["Eu", "1a", 0, 0, 0], ["H", "1a", 0.0936, 0.3734, 0.8032], ["H", "1a", 0.1019, 0.8633, 0.7422], ["H", "1a", 0.1242, 0.4325, 0.5064], ["H", "1a", 0.1384, 0.7209, 0.4388], ["H", "1a", 0.2001, 0.8002, 0.2465], ["H", "1a", 0.2275, 0.8443, 0.1192], ["H", "1a", 0.2782, 0.3186, 0.5642], ["H", "1a", 0.279, 0.1481, 0.5359], ["H", "1a", 0.3357, 0.6359, 0.2209], ["H", "1a", 0.3631, 0.442, 0.1749], ["H", "1a", 0.3649, 0.2712, 0.1408], ["H", "1a", 0.3911, 0.7413, 0.7756], ["H", "1a", 0.4323, 0.8767, 0.4524], ["H", "1a", 0.4982, 0.5149, 0.0644], ["H", "1a", 0.537, 0.6163, 0.6216], ["H", "1a", 0.5953, 0.4691, 0.901], ["H", "1a", 0.6307, 0.2216, 0.9424], ["H", "1a", 0.6598, 0.582, 0.3311], ["H", "1a", 0.6681, 0.4169, 0.7338], ["H", "1a", 0.671, 0.0337, 0.2578], ["H", "1a", 0.6787, 0.0501, 0.55], ["H", "1a", 0.6815, 0.4542, 0.6002], ["H", "1a", 0.919, 0.2252, 0.6453], ["H", "1a", 0.9516, 0.3708, 0.9515], ["H", "1a", 0.9567, 0.5487, 0.4544], ["H", "1a", 0.969, 0.7168, 0.5849], ["H", "1a", 0.972, 0.0062, 0.3828], ["C", "1a", 0.1044, 0.7847, 0.5913], ["C", "1a", 0.1449, 0.1617, 0.4817], ["C", "1a", 0.1469, 0.2562, 0.4973], ["C", "1a", 0.178, 0.8671, 0.6798], ["C", "1a", 0.1971, 0.7873, 0.5081], ["C", "1a", 0.2745, 0.7478, 0.178], ["C", "1a", 0.2877, 0.7724, 0.1065], ["C", "1a", 0.3006, 0.8226, 0.9521], ["C", "1a", 0.3498, 0.6541, 0.1633], ["C", "1a", 0.352, 0.9579, 0.6908], ["C", "1a", 0.3531, 0.0418, 0.8689], ["C", "1a", 0.3593, 0.8734, 0.5155], ["C", "1a", 0.3749, 0.7042, 0.0149], ["C", "1a", 0.3773, 0.7242, 0.9376], ["C", "1a", 0.4334, 0.0449, 0.7802], ["C", "1a", 0.4371, 0.5868, 0.0767], ["C", "1a", 0.4399, 0.9608, 0.6059], ["C", "1a", 0.4444, 0.6527, 0.8464], ["C", "1a", 0.4495, 0.6089, 0.0001], ["C", "1a", 0.4496, 0.6708, 0.767], ["C", "1a", 0.482, 0.1271, 0.1707], ["C", "1a", 0.4956, 0.331, 0.2092], ["C", "1a", 0.4969, 0.4269, 0.2283], ["C", "1a", 0.5272, 0.5589, 0.8337], ["C", "1a", 0.5298, 0.5398, 0.9107], ["C", "1a", 0.5323, 0.6007, 0.681], ["C", "1a", 0.5947, 0.134, 0.7879], ["C", "1a", 0.6049, 0.049, 0.6141], ["C", "1a", 0.6078, 0.4877, 0.7427], ["C", "1a", 0.6128, 0.5083, 0.6686], ["C", "1a", 0.6539, 0.2118, 0.2644], ["C", "1a", 0.66, 0.3088, 0.2788], ["C", "1a", 0.6635, 0.5065, 0.3174], ["C", "1a", 0.6836, 0.1353, 0.7024], ["C", "1a", 0.6929, 0.2219, 0.8775], ["C", "1a", 0.8024, 0.096, 0.3243], ["C", "1a", 0.8034, 0.1931, 0.3368], ["C", "1a", 0.8259, 0.4884, 0.3859], ["C", "1a", 0.8278, 0.3901, 0.3694], ["C", "1a", 0.8581, 0.2244, 0.7103], ["C", "1a", 0.8708, 0.3051, 0.8823], ["C", "1a", 0.9528, 0.3067, 0.7979], ["C", "1a", 0.9702, 0.081, 0.3944], ["C", "1a", 0.9803, 0.2751, 0.4257], ["C", "1a", 0.9885, 0.3709, 0.4395], ["O", "1a", 0.0432, 0.8271, 0.9], ["O", "1a", 0.1551, 0.099, 0.923], ["O", "1a", 0.2237, 0.069, 0.1687], ["O", "1a", 0.4802, 0.9772, 0.8865], ["O", "1a", 0.4907, 0.9013, 0.0193], ["O", "1a", 0.5936, 0.1167, 0.0929]], "relaxed_in": "r²SCAN+rVV10", "starting_structure": "a measured one from the Crystallography Open Database", "slab": {"atoms": 79, "thickness_A": 13.9, "surface_cell": {"a": 3.75, "b": 15.51, "gamma": 95.0}}}, "ground_state": {"method": "r²SCAN+rVV10", "program": "dft", "energy_above_hull_meV_per_atom": 173, "magnetic_order": "ferromagnetic", "kind_of_order_is_decided_in_this_method": false}, "notes_on_the_results": {"notes": ["The remaining notes are on the crystal's structure and ground state.", "The crystal's relaxation began in space group R3 with 79 atoms in the primitive cell, and didn't keep that symmetry.", "Its Eu has a moment of about 6 μB, which marks it as trivalent, or nearly so. The real trivalent ion has no moment in its ground state, since its orbital moment, which is left out here, cancels its spin. r²SCAN+rVV10 also puts its one empty majority-spin 4f level at or just above the Fermi level, which closes any real gap or makes it far too narrow.", "The magnetic order is undecided, since the lowest states are too close to rank with confidence.", "The ground state's Fermi level lies about 0.8 eV above a gap of about 0.4 eV, with 9 electrons between them for every 79 atoms, and less than 0.1 eV below a gap of about 1.8 eV, with 1 hole between them for every 79 atoms. A functional without exact exchange, or a high symmetry, can spread out a carrier that the real crystal traps. r²SCAN puts europium's filled 4f states too high, which often closes a gap, and then makes its magnetic order unreliable. In that functional the crystal's electrons nearly fill whole bands, so the real one may well be a semiconductor.", "r²SCAN+rVV10 can choose the wrong magnetic order in a metal."]}, "run_times": {"this_property": ["The learned potential PET-OMat, first guess at the structure, which DFT may not use (79 atoms): 74 s on 4 vCPUs (AMD EPYC).", "The learned potential PET-OMat, screening and relaxations of candidate slabs, 4 runs: from 3.6 min (at most 96 atoms, 1 face) to 21 min (at most 200 atoms, 7 faces) on 16 vCPUs (AMD EPYC), summing to 33 min.", "r²SCAN+rVV10 relaxation in a fixed cell, 3 runs (79 atoms, 30 k-points, spin-polarised, cell with vacuum): from 2.6 min (8 steps) to 6.9 min (6 steps) on 16 vCPUs, summing to 15 min.", "r²SCAN+rVV10 single point, 6 runs (79 atoms, spin-polarised): from 2.3 min (60 k-points, cell with vacuum) to 14 min (300 k-points) on 16 vCPUs, summing to 44 min.", "Together these used 25 vCPU-hours.", "These runs were for 3 cuts of its faces together."]}}